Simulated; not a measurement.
{"material": "amorphous Sb₂₃Si₆Te₆₀S₁₁", "family": "selector and phase-change alloys", "design": {"base": "Te", "second": "Sb", "second_percent": 23, "third": "Si", "third_percent": 6, "fourth": "S", "fourth_percent": 11}, "nominal_atomic_percent": {"S": 11.0, "Sb": 23.0, "Si": 6.0, "Te": 60.0}, "method": "A learned potential (a NEP) cooled 6 melts of about 100 atoms (starting temperature 1200 K) at 0.7 K/ps, under 0.3 GPa, and another, PET-MAD, annealed them. r²SCAN+rVV10 then relaxed each glass's atoms and volume at 0 K. The melts were cooled under a load, which was chosen to bring six trial glasses near their measured densities. So fast a quench leaves more disorder than a real glass has, and the composition may really crystallise or unmix. The cells were relaxed in r²SCAN+rVV10 at one k-point, without spin, first by VASP and then more tightly by our DFT code, which moved a cell's atoms by up to 1.21 Å. The density, the neighbours, the spectrum and HSE06's levels are our DFT code's, of the cells as it left them. The moduli, the formation energy and any dielectric constant are VASP's, of the cells as VASP had left them. A cell counts as relaxed if no force is over 0.15 eV/Å. A learned potential proposes how the ions follow a strain or a field, and directions in which it slides are pinned. That can leave one cell's modulus a fifth too high. The moduli are Voigt's averages, an upper bound. Neighbours are counted within 0.4 Å of the sum of their covalent radii but not across four-membered rings, and their means are over the atoms. The mean bond length averages each kind of bond's median. The formation energy is from the elements' crystals and molecules, whose runs had their own cutoff and k-meshes, with no correction. The electrons' responses are plain r²SCAN's. The spectrum is our DFT code's, of independent electrons on a 2×2×2 mesh, with the empty bands raised by HSE06's shift. Tauc's line is fitted where α is 100,000 to 400,000 per cm. The index is at 1550 nm, from that spectrum alone. The index leaves out the defects' absorption, below the Tauc gap or under 0.25 eV in r²SCAN. From that cut up to the foot of the range of Tauc's fit, or to 0.2 eV above the cut if that is higher, ε₂ is capped by a curve of Tauc's form, (1 − cut/E)², which is scaled to meet the spectrum there, so that ε₂ falls to zero with no step. That shape is a choice. The index's standard error holds the cut and the cap still. A nearly gapless cell's index can be a fifth from the others'. The gap between a cell's HSE06 levels is left out where its gap at Γ in r²SCAN+rVV10 is under 0.25 eV, as such a cell may have a lower state with spin. In plain r²SCAN the mean gap of the cells whose HSE06 gaps are given is 0.58 eV at Γ, but 0.48 eV on the spectrum's mesh, so a gap at Γ can overstate a cell's band gap.", "check_against_measurements": {"summary": "Against measurements on chalcogenide films and glasses, this method's mean error, and its root-mean-square error in a change, were: density 3% low and 4% (32 cases, and 1 with no value); Young's modulus 14% low and 20% (32 cases); index 7% high and 11% (18 cases); dielectric constant κ 4% high and 24% (8 cases, and 2 with no value); Tauc gap 22% low and 29% (27 cases). Over amorphous materials of all sorts, they were 1% high and 2% for 50 bond lengths, and 1% high and 13% for 53 coordination numbers. Between like materials the Tauc gap did no better than predicting no change. There were too few cases to judge dielectric constant κ. No formation energy or thermal conductivity was compared. The check didn't have the cap on the spectrum, or our DFT code's relaxation, spectra and levels, so the errors with those are untested.", "properties": {"density": {"bar": "met", "least_change_taken_as_resolved": "10%"}, "Young's modulus": {"bar": "missed, with an error in a change of 20%, against a bar of 13% and 44% for predicting no change", "least_change_taken_as_resolved": "22%"}, "refractive index": {"bar": "missed, with an error in a change of 11%, against a bar of 3.5% and 22% for predicting no change", "least_change_taken_as_resolved": "13%"}, "mean bond length": {"bar": "missed, with an error in a change of 2.7% among films, against a bar of 2% and 22% for predicting no change", "least_change_taken_as_resolved": "4%"}, "mean coordination number": {"bar": "missed, with an error in a change of 13% (15% among films), against a bar of 10% and 69% for predicting no change", "least_change_taken_as_resolved": "17%"}}, "failed": {"Tauc gap, between like materials": "an error in a change of 29%, against a bar of 9% and 24% for predicting no change"}}, "density_g_per_cm3": {"mean": 5.301, "standard_error": 0.022, "cells": 5}, "youngs_modulus_gpa": null, "refractive_index": {"mean": 4.106, "standard_error": 0.089, "cells": 5}, "tauc_gap_ev": {"mean": 0.805, "standard_error": 0.07, "cells": 5}, "mean_coordination": {"mean": 2.514, "standard_error": 0.019, "cells": 5}, "mean_bond_length_angstrom": {"mean": 2.734, "standard_error": 0.005, "cells": 5}, "formation_energy_ev_per_atom": {"mean": -0.056, "standard_error": 0.003, "cells": 5}, "reuss_lower_bound_on_youngs_modulus_gpa": null, "neighbours": {"S": {"Sb": {"number": 0.582, "median_distance_angstrom": 2.521}, "Si": {"number": 1.382, "median_distance_angstrom": 2.144}}, "Sb": {"S": {"number": 0.276, "median_distance_angstrom": 2.521}, "Sb": {"number": 0.034, "median_distance_angstrom": 2.959}, "Te": {"number": 2.931, "median_distance_angstrom": 2.882}}, "Si": {"S": {"number": 2.533, "median_distance_angstrom": 2.144}, "Sb": {"number": 0.033, "median_distance_angstrom": 2.633}, "Te": {"number": 1.433, "median_distance_angstrom": 2.515}}, "Te": {"Sb": {"number": 1.13, "median_distance_angstrom": 2.882}, "Si": {"number": 0.143, "median_distance_angstrom": 2.515}, "Te": {"number": 0.904, "median_distance_angstrom": 2.812}}}, "spectrum": {"note": "Near and below the gap it includes the defect states that so fast a quench leaves. There one cell's transition can dominate, and so coarse a mesh can exaggerate it. Points that those lowest transitions dominate are left out.", "photon_energy_ev": [0.8, 1.3, 1.8, 2.3, 2.8, 3.3, 3.8], "epsilon_2": [2.137, 6.623, 12.638, 16.649, 17.413, 15.519, 12.694]}, "each_cells_hse06_gap_between_levels_at_gamma_ev": [null, 0.921, null, 0.818, 0.837], "hse06_shift_of_the_spectrum_ev": 0.296, "each_cells_refractive_index": [3.992, 3.931, 3.954, 4.312, 4.324], "notes_on_the_results": {"why_null": "Values of youngs_modulus_gpa and reuss_lower_bound_on_youngs_modulus_gpa that aren't known to be sound are left out.", "remarks": ["Cell 1 gave no response to a field. As VASP had left it, its gap in r²SCAN is under 0.25 eV, which is too narrow for a finite field.", "Cell 3 gave no relaxation. The relaxation stalled.", "Cell 4 gave no response to a field. As VASP had left it, its gap in r²SCAN is under 0.25 eV, which is too narrow for a finite field.", "HSE06's highest filled and lowest empty levels at Γ may be a defect's.", "HSE06's shift is how much further apart it puts the six levels on each side of the gap, on average, than r²SCAN does.", "Tauc's line is fitted to the cells' mean r²SCAN spectrum of independent electrons, raised by HSE06's shift, where α is 100,000 to 400,000 cm⁻¹.", "The cells that have a spectrum have a mean density of 5.301 g/cm³.", "The index depends on the place and the shape of its cut. With a linear ramp from 0.2 eV below the cut to 0.2 eV above it, in place of the cap, it would be 4.193."]}, "run_times": ["melt and quench on a learned NEP in LAMMPS, and an anneal on PET-MAD-S 1.6, 6 runs (98 to 102 atoms): 1,076 to 1,202 s each on 4 vCPUs (AMD EPYC).", "r²SCAN+rVV10 relaxation in our DFT code, 5 runs (98 to 102 atoms): 111 to 298 s each on 8 vCPUs (AMD EPYC).", "r²SCAN optical spectrum and HSE06 levels in our DFT code, 5 runs (98 to 102 atoms): 119 to 344 s each on 16 vCPUs (AMD EPYC, Intel Xeon)."]}